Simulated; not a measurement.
{"film": "amorphous In–Ga–Zn oxide (In:Ga:Zn = 2:1:1)", "defect": "an oxygen vacancy", "method": "Plane-wave PAW DFT in VASP 6.6.1, with the potentials In_d, Ga_d_GW, Zn, O and H, at 450 eV, in a periodic amorphous cell of about 72 metal atoms, made self-consistent at the one k-point (¼, ¼, ¼). Each run begins with a rough one in PBEsol, which in a charged cell gives a BRMIX warning, as it starts from neutral atoms. Every run is a single point at a structure that r²SCAN relaxed in our DFT code, in a cell that a learned potential had quenched. A defect's structure is a minimum from a search about one site. It needn't be the lowest there, nor its charge the stable one. The cell has one defect for about 100 O, and a uniform background cancels any charge. Its O are matched to the perfect film's by the least movement, which also names any vacant site, and a distance from the defect is from the nearest of that site and its H. r²SCAN and LAK are meta-GGAs, and HSE06 is a screened hybrid. A shift is a core electron's binding energy, as XPS sees it, less its element's mean in the perfect cell. An initial-state shift has no hole, and is that of the depth of r²SCAN's 1s level, for the metals too. A shift with the hole comes from the cost in total energy of taking an electron from one atom's O 1s, In 3d, Ga 2p or Zn 2p shell and out of the cell, while the valence electrons relax, without spin, and the atoms and the other core electrons are held. That cost less the 1s level's depth is set against its mean over eight O, or two atoms of that metal, drawn at random from the perfect cell, and the difference is added to the initial-state shift. A defect's cell is aligned with the perfect one on the levels of the half of the atoms that lie furthest from the defect. The atoms described are any hydroxyl's O, the nearest metal to any H on metal and, where electrons are trapped, the nearby metal or pair of metals whose spheres gain most s electrons in r²SCAN. Beside an H, those must also match the metals that hold the electrons in our DFT code. If that leaves no O or no metal, the most changed one is added, which is that within 4 Å whose 1s level the defect moves most, up or down. In, Ga and Zn count as bonded to O within 2.65, 2.35 and 2.5 Å, and to H within 2.45, 2.2 and 2.25, and H to O within 1.3.", "film's_making": "The film is modelled by 8 cubic, periodic and stoichiometric cells of 171 atoms, with no surface and no hydrogen of their own. A learned potential cooled each from a melt, at 10 K/ps from 1,900 to 700 K, at no pressure. r²SCAN relaxed the cells to zero pressure, though a cube keeps a shear stress of about 1 GPa, and aged them: it put a vacancy (neutral, and +2) or a proton at each O, or a hydride beside each metal atom, relaxed, undid that and relaxed again, and kept any form that was over 0.04 eV lower with no O–O or metal–metal bond. A wider search can still find lower ones. A sputtered or ALD film isn't made so, and its structure may differ.", "known_errors": "An initial-state shift can have the wrong sign beside a defect: in our first 450 or so defects, r²SCAN's hole added 0.4 to 1.0 eV at a hydroxyl, and took 0.3 to 1.0 eV from a metal with trapped electrons, 0.2 ± 0.1 from a hydride's metal and 0.1 ± 0.2 from an O beside a vacancy. Beside a charged defect that was alone, with no free carriers, the shifts would be roughly 0.2 eV higher for each positive charge and lower for each negative one, which can be 100% of them, and that isn't added. The few drawn atoms leave the zero of the shifts with a hole unsure by about 0.04 eV, or 8% of a shift of 0.5 eV. In five defects' cells, a cutoff of 600 eV or four k-points moved r²SCAN's shifts by at most 0.01 eV, or 2% of their mean size. Between gases, such shifts were within about 5% of those of PySCF with all electrons, though each metal had only two or three gases. No larger cell was tried, and no second code has repeated a film.", "lab_check": "Against hydroxyls' measured O 1s shifts in eight crystalline hydroxides and oxyhydroxides, r²SCAN's were 14% (0.16 eV) off on average, mostly too small, which passes our bar of 25%. LAK's and HSE06's were 12% off. In amorphous InGaZnO₄, ZnGa₂O₄ and ZnAl₂O₄, seven separations of O 1s from a metal's line, less the same in that metal's own oxide, were 92% (0.23 eV) off in r²SCAN, which misses that bar, though the sources themselves scatter by 0.1 to 0.3 eV. The shifts of metal–metal bonds in GaSe and InSe had the right sign and were 33% too small, but are too few for a test. No shift at a vacancy or a hydride was checked.", "series": "XPS shifts: oxygen vacancies in amorphous In–Ga–Zn oxide (In:Ga:Zn = 2:1:1)", "cell": {"name": "cell 6, site 140", "atoms_with_no_defect": "In36 Ga18 Zn18 O99", "side_Å": 13.0, "film's_density_g/cm³": 6.1}, "charge": "0", "metals_about_the_vacant_site_in_the_perfect_film": "InGaZn", "atoms_within_4_Å_of_the_defect_or_described_below,_by_their_numbers_in_this_cell,_xyz_in_Å": "the vacant site: 0.00 0.00 0.00; Ga 40: 0.93 0.38 -1.12; In 9: 1.13 0.09 1.54; Zn 60: -2.49 0.17 -0.52; O 133: -2.03 -1.65 -0.95; O 143: 0.60 -0.79 -2.68; O 169: 0.77 2.10 -1.85; O 101: -0.46 0.71 2.81; O 105: 2.78 0.16 -1.57; O 165: -2.86 0.74 1.30; O 161: -2.26 2.06 -1.15; O 159: 2.80 1.42 1.18; Ga 49: -1.41 -3.07 0.07; O 85: 1.97 -1.61 2.31; O 74: -0.25 -3.14 1.49; Zn 69: -2.33 2.48 0.89; Ga 44: -2.24 0.14 2.94; Zn 64: 2.07 3.10 1.09; In 5: -0.68 -2.47 -2.96; In 28: 2.54 -1.82 -2.37; In 13: -1.11 2.35 -2.95; O 166: -2.29 -1.70 2.71", "atoms": [{"line": "O 1s of atom 105", "is": "the most changed O within 4 Å", "neighbours_(and_how_many_O_each_metal_has)": "Ga at 1.92 Å (3 O), In at 2.15 Å (5 O), In at 2.23 Å (6 O), In at 2.39 Å (6 O)", "from_the_defect_Å": 3.2, "in_the_perfect_film": "Ga at 1.88 Å (4 O), In at 2.12 Å (5 O), In at 2.24 Å (6 O), In at 2.65 Å (6 O)", "moved_from_there_Å": 0.2, "initial-state_shift_in_r²SCAN_eV": -0.28, "of_which_the_change_from_the_perfect_film_eV": -0.33, "shift_with_the_hole_eV": {"r²SCAN": -0.48, "LAK": -0.48, "HSE06": -0.49}}, {"line": "Ga 2p of atom 40", "is": "a metal with a share of the trapped electrons", "neighbours": "O at 1.88, 1.92 and 1.98 Å; nearest metal In at 2.69 Å", "from_the_defect_Å": 1.51, "in_the_perfect_film": "O at 1.80, 1.85, 1.88 and 1.93 Å; nearest metal In at 2.98 Å", "moved_from_there_Å": 0.3, "s_electrons_gained_in_r²SCAN": 0.1, "initial-state_shift_in_r²SCAN_eV": 0.12, "of_which_the_change_from_the_perfect_film_eV": 0.15, "shift_with_the_hole_eV": {"r²SCAN": -0.41, "LAK": -0.43, "HSE06": -0.43}}, {"line": "In 3d of atom 9", "is": "a metal with a share of the trapped electrons", "neighbours": "O at 2.05, 2.12 and 2.16 Å; nearest metal Ga at 2.69 Å", "from_the_defect_Å": 1.92, "in_the_perfect_film": "O at 2.03, 2.09, 2.10, 2.12 and 2.39 Å; nearest metal Zn at 3.18 Å", "moved_from_there_Å": 0.26, "s_electrons_gained_in_r²SCAN": 0.08, "initial-state_shift_in_r²SCAN_eV": 0.14, "of_which_the_change_from_the_perfect_film_eV": 0.37, "shift_with_the_hole_eV": {"r²SCAN": -0.28, "LAK": -0.31, "HSE06": -0.32}}], "other_atoms_within_4_Å": {"columns": "the atom (and its neighbours), its distance from the defect in Å, its initial-state shift in r²SCAN, and the change in that from the perfect film, in eV", "rows": ["Zn 60 (4 O, was 5 O) 2.55 0.12 0.40", "O 133 (In2GaZn) 2.78 0.39 0.13", "O 143 (In3Ga) 2.86 0.30 -0.17", "O 169 (In2Ga) 2.91 -0.14 -0.23", "O 101 (In2Ga) 2.93 -0.25 0.04", "O 165 (GaZn2) 3.23 -0.17 0.17", "O 161 (InGaZn2) 3.27 0.05 0.13", "O 159 (In2Zn) 3.35 -0.37 -0.26", "Ga 49 (4 O) 3.38 0.13 0.04", "O 85 (In3) 3.44 -0.61 -0.09", "O 74 (InGa2) 3.49 0.42 0.00", "Zn 69 (4 O) 3.52 -0.07 0.04", "Ga 44 (4 O) 3.70 -0.21 0.04", "Zn 64 (3 O) 3.89 0.40 -0.06", "In 5 (6 O) 3.91 0.37 -0.10", "In 28 (5 O) 3.92 0.14 -0.30", "In 13 (5 O) 3.93 -0.05 -0.05", "O 166 (InGa2) 3.93 0.07 0.00"]}, "initial-state_shifts_in_r²SCAN_of_the_cell's_98_O": {"mean_change_from_the_perfect_film_of_the_11_within_4_Å_eV": -0.06, "greatest_eV": {"here": 0.88, "at_the_same_sites_in_the_perfect_film": 0.85}, "number_over_+0.8_eV": {"here": 1, "at_the_same_sites_in_the_perfect_film": 1}}, "mean_seconds_for_one_hole_on_16_vCPUs,_with_the_last_two_starting_from_r²SCAN's_orbitals": {"the start in PBEsol": 255, "r²SCAN": 448, "LAK": 650, "HSE06": 3009}, "run_times": ["r²SCAN ground state, with core levels and field gradients, in VASP, 2 runs (170 to 171 atoms): 548 to 719 s each on 16 vCPUs (AMD EPYC).", "single points with a core hole in r²SCAN, then LAK, then HSE06, in VASP, 3 runs (170 atoms): 3,807 to 4,717 s each on 16 vCPUs (AMD EPYC).", "LAK ground state, with core levels and field gradients, in VASP (170 atoms): 795 s on 16 vCPUs (AMD EPYC).", "HSE06 ground state, with core levels and field gradients, in VASP (170 atoms): 4,334 s on 16 vCPUs (AMD EPYC)."]}